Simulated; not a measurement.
{"formula": "VSiO3", "space_group": "C2/c", "property": "lattice thermal conductivity", "of": {"temperature_K": 300}, "method": {"name": "the phonons' Boltzmann equation with three-phonon, four-phonon and isotope scattering but none by spins, and wave-like tunnelling between branches, on forces from r²SCAN+U", "program": "The DFT code, phono3py 4.13 and FourPhonon 1.3, with our own scripts for the force constants", "known_error": "In our test of r²SCAN near 300 K on 44 crystals that are bonded in three dimensions, it lay typically 13% above single crystals' measured values and 50% above polycrystals', and one in ten was off by a factor of 2. None of those was a metal or a magnet, or held hydrogen."}, "notes": ["The crystal is taken as perfectly ordered, and any mixing of its elements on one kind of site, as in a solid solution, would usually lower the conductivity, and greatly if their masses differ widely.", "The conductivity is a mean over directions, for the perfect lattice as it is at 0 K, whether or not that survives to this temperature.", "The force constants were fitted to the forces in 70 randomly displaced supercells, with Born charges found by perturbation theory with PBEsol+U, on the crystal as relaxed in that, with a U of 2.4 eV on V.", "The forces are those of the antiferromagnetic state that was calculated, at 0 K. Heat that the spins carry is left out, and so is their scattering of phonons. That scattering would lower the lattice's part, above all where the spins are disordered. In our test at 300 K, MnF₂, MnO and MnTe, and NiO and Fe₂O₃ with a U, came out at 0.7 to 1.4 times their measured conductivities, but Cr₂O₃ at 3.4 times.", "The strongest bonds set the cubic forces' share, which says little of a loosely held atom.", "The carriers' medians are weighted by the heat that each mode carries, and that of the free path needn't be the product of the other two. These medians follow whichever modes still carry the heat, so more scattering can raise them.", "Branches are counted from the lowest at each wavevector.", "The phonons' mesh has 350 wavevectors, and a listed mode's share of the heat is that of all its equivalent wavevectors together. The modes nearest Γ also stand for the longer waves that the mesh misses, so their shares, and those of the lowest frequencies, depend on the mesh.", "Tunnelling between branches is in the conductivity, and is left out of the shares of the heat and of the medians.", "The grains' walls are taken to scatter every phonon. The values by axis within one grain have the bulk crystal's tunnelling.", "An element's sites are numbered in the order in which the structure lists them.", "The heat capacity and the diffusivity too are the vibrations' alone.", "Wavevectors q are in the reciprocal axes of the conventional cell.", "The remaining notes are on the crystal's structure and ground state.", "In our tests on oxides, the gap in r²SCAN with a U missed measured ones by 0.5 eV on average, and was about as often too wide as too narrow.", "r²SCAN+U can choose the wrong magnetic order, or give one to a crystal that really has none."], "structure": {"cell": {"a": 9.578, "b": 8.985, "c": 4.973, "beta": 100.28}, "sites": [["V", "4e", 0, 0.0936, 0.25], ["V", "4e", 0, 0.7263, 0.25], ["Si", "8f", 0.2007, 0.4103, 0.2916], ["O", "8f", 0.1248, 0.2679, 0.1453], ["O", "8f", 0.1272, 0.0928, 0.6483], ["O", "8f", 0.1475, 0.4434, 0.5891]], "relaxed_in": "r²SCAN+U (U = 1 eV on V)", "starting_structure": "a calculated one from the Materials Project"}, "values": {"conductivity_W_per_m_K": 20, "conductivity_by_axis_W_per_m_K": {"a": 18, "b": 17, "c": 24}, "principal_conductivities_W_per_m_K": [17, 17, 26], "isotopically_pure_conductivity_W_per_m_K": 20, "conductivity_in_100_nm_grains_W_per_m_K": 11, "conductivity_by_axis_within_one_100_nm_grain_W_per_m_K": {"a": 9.9, "b": 8.4, "c": 14}, "frequency_below_which_heat_is_carried_in_100_nm_grains_cm-1": {"50%": 125, "90%": 289}, "percent_of_heat_by_the_lowest_three_branches_in_100_nm_grains": 62, "lattice_thermal_diffusivity_mm2_per_s": 7.7, "isochoric_heat_capacity_MJ_per_m3_K": 2.59, "heat_carriers": {"median_free_path_nm": 84, "median_speed_km_per_s": 4.1, "median_lifetime_ps": 16, "percent_of_heat_capacity_that_carries_half_the_heat": 0.99}, "frequency_below_which_heat_is_carried_cm-1": {"50%": 95, "90%": 230}, "percent_of_heat_by_frequency_cm-1": {"0 to 50": 14, "50 to 100": 41, "100 to 150": 23, "150 to 200": 9, "200 to 250": 5, "250 to 300": 3, "over 300": 5}, "percent_of_heat_by_branch": {"1": 34, "2": 22, "3": 22, "4": 4, "5": 2, "6": 1, "7 to 60": 15}, "modes_that_carry_the_most_heat": [{"branch": 3, "at": "q = (1/5, 0, 0)", "equivalent_wavevectors": 2, "frequency_cm-1": 58, "speed_km_per_s": 8.1, "lifetime_ps": 56, "percent_of_heat": 3.2}, {"branch": 1, "at": "q = (1/5, 1/5, 0)", "equivalent_wavevectors": 4, "frequency_cm-1": 41, "speed_km_per_s": 4.0, "lifetime_ps": 120, "percent_of_heat": 3.1}, {"branch": 3, "at": "q = (0, 0, 1/7)", "equivalent_wavevectors": 2, "frequency_cm-1": 82, "speed_km_per_s": 8.2, "lifetime_ps": 34, "percent_of_heat": 3.0}, {"branch": 1, "at": "q = (0, 1/5, 0)", "equivalent_wavevectors": 2, "frequency_cm-1": 30, "speed_km_per_s": 4.1, "lifetime_ps": 170, "percent_of_heat": 2.7}, {"branch": 3, "at": "q = (0, 1/5, 1/7)", "equivalent_wavevectors": 4, "frequency_cm-1": 96, "speed_km_per_s": 7.7, "lifetime_ps": 24, "percent_of_heat": 2.7}, {"branch": 1, "at": "q = (0, 0, 1/7)", "equivalent_wavevectors": 2, "frequency_cm-1": 41, "speed_km_per_s": 4.3, "lifetime_ps": 99, "percent_of_heat": 2.3}, {"branch": 1, "at": "q = (0, 1/5, 1/7)", "equivalent_wavevectors": 4, "frequency_cm-1": 53, "speed_km_per_s": 4.3, "lifetime_ps": 61, "percent_of_heat": 2.2}, {"branch": 3, "at": "q = (0, 1/5, 0)", "equivalent_wavevectors": 2, "frequency_cm-1": 55, "speed_km_per_s": 7.3, "lifetime_ps": 34, "percent_of_heat": 1.7}], "heat_capacity_weighted_anharmonic_linewidth_percent_of_frequency": 0.7, "cubic_forces_at_classical_thermal_displacements_percent_of_harmonic": 13, "four_phonon_percent_of_heat_carrying_phonons_scattering": 3, "tunnelling_percent_of_conductivity": 2}, "ground_state": {"method": "r²SCAN+U", "program": "dft", "energy_above_hull_meV_per_atom": 19, "magnetic_order": "antiferromagnetic"}, "notes_on_the_results": {"notes": ["The direction of the lowest principal value lies along b.", "The conductivity would be 3% higher without four-phonon scattering, and unchanged in the relaxation-time approximation.", "Our own correction for the longest sound waves, which phono3py's mesh samples poorly, gives 15% of the conductivity.", "Tunnelling isn't calculated again for the mean values without four-phonon scattering, with one isotope of each element and in grains, but is held at 0.37 W/(m K).", "By the fitted force constants, the lowest optical mode at Γ is 143 cm⁻¹, with 43% of its kinetic energy on V (23% on V2 and 20% on V1), 33% on O (12% on O2 and 11% on O1) and 24% on Si; and the lowest mode of the waves that double the cell, at q = (1/2, 1/2, 0), is 95 cm⁻¹, with 47% of its kinetic energy on V (27% on V1 and 20% on V2), 33% on O (15% on O2) and 20% on Si.", "A separate calculation of its harmonic spectrum, by frozen waves, found no imaginary mode at its own wavevectors."]}, "run_times": {"this_property": ["Drawing of randomly displaced supercells: 2 s on 4 vCPUs (AMD EPYC).", "r²SCAN+U single point, 74 runs (spin-polarised): from 13 s (60 atoms, 6 k-points) to 70 s (100 atoms, 2×2×2 k-mesh) on 16 vCPUs (AMD EPYC), summing to 39 min.", "PBEsol+U single point (20 atoms, 48 k-points, spin-polarised): 33 s on 4 vCPUs (AMD EPYC).", "PBEsol+U single point (20 atoms, 196 k-points, spin-polarised): 19 s on 16 vCPUs (AMD EPYC).", "PBEsol+U relaxation (20 atoms, 48 k-points, spin-polarised, 5 steps): 17 s on 16 vCPUs (AMD EPYC).", "PBEsol+U single point with band energies, 2 runs (20 atoms, 196 k-points, spin-polarised): 23 s (bands at 15 k-points) and 42 s (bands at 105 k-points) on 16 vCPUs (AMD EPYC).", "PBEsol+U DFPT permittivity and Born charges with their ground state (20 atoms, 75 k-points, 144-point k-mesh for the field's response in a reduced basis, spin-polarised): 5.8 min on 16 vCPUs (AMD EPYC).", "phono3py and FourPhonon, phonon Boltzmann transport with three-phonon scattering and randomly sampled four-phonon processes, after a fit of force constants to given forces (20 atoms, 350 three-phonon q-points): 6.3 min on 16 vCPUs (AMD EPYC).", "Together these used 14 vCPU-hours."]}}